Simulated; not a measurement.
{"material": "amorphous In₆₅Ga₃₅ oxide", "nominal_atomic_percent": {"Ga": 14.0, "In": 26.0, "O": 60.0}, "how_its_cells_were_made": "The learned potential PET-MAD-S 1.6 cooled 6 melts of about 100 atoms (starting temperature 3000 to 3500 K) at 71 to 200 K/ps, with its pressure corrected to DFT's, to 45% of their starting temperature, and then to 300 K in a few ps. VASP, in r²SCAN+rVV10 without spin, then relaxed each glass's atoms and volume at 0 K. Springs kept the hot anions from pairing. So fast a quench leaves more disorder than a real glass has, and the composition may really crystallise or unmix.", "cells": 6, "density": {"method": "The volume that VASP's r²SCAN+rVV10 gave after the learned potential's quench.", "known_error": "It was 4% from the measured density (root mean square) in 45 oxide glasses and dense films.", "g_per_cm3": 6.4}, "thermal_conductivity": {"method": "Calculated by the harmonic theory of Allen and Feldman, in r²SCAN+rVV10 without spin, by our plane-wave PAW DFT code. That relaxed each cell's atoms again at its volume, to 0.003 eV/Å, and found its force constants by perturbation theory, at 500 eV and Γ. They were interpolated to 4×4×4 wavevectors, with the long-ranged forces of the Born charges. A mode's diffusivity sums its couplings to the others by the heat flux, and we gave that sum's delta function a Gaussian's standard deviation of 0.99 to 1 meV, which is four spacings of the lower half of the modes. The modes have Bose–Einstein statistics, and the structure is frozen at every temperature. Anharmonicity, the long free paths of sound waves, any electrons' heat and a film's interfaces are left out.", "known_error": "It usually reads low, and it failed its check on films. For about 55 bulk oxide glasses at room temperature, it gave a median 0.8 of the measured value, and 0.65 to 1.1 for eight in ten. About a quarter of those were measured as diffusivities, which we multiplied by our own heat capacities. For 19 oxide and nitride films the median was 0.8 too, but that range was 0.5 to 1.6, and it predicted the changes between one laboratory's films no better than assuming none. In–Zn and In–Ga–Zn oxides read 0.45 to 0.75, and no oxide of Hf or Zr could be checked. Other temperatures are nearly unchecked, and the cold values can be much lower still, as Si₃N₄'s was at 100 K.", "numerical_tests": "In tests on three to fourteen oxide cells each, other k-points, a higher cutoff or HSE06 moved the value at 300 K by under 2%. Twice the atoms moved Al₂O₃'s by 2%, and SiO₂'s by −1 ± 8%. VASP's force constants, with our own sum, agreed within 3% in two cells.", "at_300_k_w_per_m_k": 0.785, "its_standard_error_over_the_cells": 0.01, "by_cell_at_300_k_w_per_m_k": {"1": 0.819, "2": 0.733, "3": 0.779, "4": 0.776, "5": 0.805, "6": 0.8}, "thermal_diffusivity_at_300_k_mm2_per_s": 0.311, "by_temperature_w_per_m_k": {"100 K": 0.447, "150 K": 0.584, "200 K": 0.677, "250 K": 0.741, "300 K": 0.785, "400 K": 0.839, "500 K": 0.868, "600 K": 0.885}}, "minimum_thermal_conductivity": {"method": "Cahill and Pohl's formula, for comparison, with the speeds of sound from Voigt's averages of VASP's r²SCAN+rVV10 elastic constants. For those a learned potential proposed how the ions follow a strain.", "known_error": "For about 75 oxides and nitrides, the value at 300 K was a median 1.0 times the measured one, and 0.7 to 1.6 for eight in ten. Such cells' Young's moduli average about a fifth under the measured ones, so the speeds are probably a tenth low.", "longitudinal_and_transverse_speeds_km_per_s": [4.95, 2.54], "at_300_k_w_per_m_k": 0.92, "at_high_temperature_w_per_m_k": 1.0}, "thermodynamics": {"method": "Our harmonic sums over the same r²SCAN+rVV10 modes of our DFT code, at constant volume.", "known_error": "They weren't checked against measurements. They leave out anharmonicity, expansion, the glass transition and the configurational entropy.", "heat_capacity_j_per_g_k": {"100 K": 0.176, "150 K": 0.255, "200 K": 0.316, "250 K": 0.362, "300 K": 0.394, "400 K": 0.435, "500 K": 0.458, "600 K": 0.472}, "vibrational_entropy_at_300_k_j_per_k_and_mole_of_atoms": 21.5, "zero_point_energy_mev_per_atom": 63.6}, "vibrations": {"method": "Our sums over the same harmonic r²SCAN+rVV10 modes and Allen–Feldman diffusivities of our DFT code, with the cells pooled. A participation ratio is 1 where all atoms share a mode's energy equally.", "known_error": "They weren't checked against measurements. In four cells of various glasses, VASP's wavenumbers agreed within about 5 cm⁻¹ (root mean square). So small a cell describes the lowest band poorly, and overstates a localised mode's participation ratio.", "columns": ["per cent of the modes", "their mean diffusivity in mm²/s", "per cent of the conductivity at 300 K", "their mean participation ratio at Γ", "per cent of the infrared intensity at Γ, by the Born charges of every cell"], "by_wavenumber_per_cm": {"0 to 50": [2.0, 0.848, 6.8, 0.2, 0.3], "50 to 100": [8.8, 0.482, 17.4, 0.28, 1.4], "100 to 150": [11.7, 0.409, 19.1, 0.32, 2.6], "150 to 200": [10.1, 0.374, 14.7, 0.37, 4.2], "200 to 250": [8.7, 0.294, 9.6, 0.38, 6.5], "250 to 300": [7.8, 0.201, 5.6, 0.35, 7.2], "300 to 350": [6.5, 0.195, 4.3, 0.3, 9.3], "350 to 400": [5.9, 0.224, 4.2, 0.25, 12.1], "400 to 450": [6.1, 0.238, 4.3, 0.25, 14.7], "450 to 500": [6.1, 0.249, 4.1, 0.25, 11.7], "500 to 550": [6.1, 0.225, 3.4, 0.25, 10.7], "550 to 600": [5.8, 0.217, 2.9, 0.22, 7.0], "600 to 650": [5.5, 0.173, 1.9, 0.19, 5.0], "650 to 700": [4.5, 0.136, 1.1, 0.13, 3.8], "700 to 750": [3.5, 0.08, 0.5, 0.08, 2.6], "750 to 800": [1.0, 0.045, 0.1, 0.04, 0.8], "800 to 850": [0.1, 0.003, 0.0, 0.02, 0.1]}}, "dielectric_response": {"method": "Perturbation theory in r²SCAN+rVV10 by our DFT code, on a shifted 2×2×2 mesh, with the ions' part from the harmonic modes at Γ. One soft mode can dominate that part in a cell, so these are medians over every cell.", "known_error": "These weren't themselves checked against measurements. In 356 oxide cells both constants were a median 2% above those of a method in VASP, whose static constant erred by about 25% against measured oxides. That one was 1.6 to 1.8 times too high for five of nine films with much La or Zr, and only 0.4 to 0.6 of the four highest measured constants, those of Nb₂O₅, SrTa₂O₆, LaLuO₃ and a bismuth borate.", "electronic_dielectric_constant": 4.22, "static_dielectric_constant": 16.0, "mean_born_charges_e": {"Ga": 2.95, "In": 3.26, "O": -2.1}}, "notes_on_the_results": {"remarks": ["1 of the 6 melts showed Bragg peaks at first, and ended amorphous only when cooled again, faster."]}, "run_times": ["r²SCAN+rVV10 relaxation, perturbation theory with a field and Allen–Feldman sums in our DFT code, 6 runs (100 atoms): 556 to 757 s each on 16 vCPUs (AMD EPYC)."]}